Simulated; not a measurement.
{"formula": "PdO2", "space_group": "R-3m", "property": "relaxed structure and formation energy", "method": {"name": "r²SCAN+rVV10", "program": "dft", "known_error": "On layered crystals in our tests, it missed measured formation enthalpies by 0.08 eV per atom and volumes by 1.9% on average. Its competing phases and elements may have used any of our builds. Put on one zero, their energies agreed within 0.13 meV per atom in nine of ten, but about one magnetic run in fifty ended in another state."}, "notes": ["The hull is built from a list of measured and predicted phases of these elements, in the same method. Most of those were relaxed by a learned potential and then loosely by DFT, which in a few left the potential's cell as it was.", "In our tests the cohesive energies of 22 transition metals missed by 0.4 eV per atom on average, and a compound carries its elements' errors in proportion.", "The formation energy is relative to fcc Pd (ferromagnetic in r²SCAN+rVV10, unlike the real metal; the moments lower that metal by about 10 meV per Pd atom) and O₂ molecules.", "In our tests on compounds of Rh, Ir, Pd, Pt or Au with oxygen or a halogen, the gap in r²SCAN+rVV10 was typically 30 to 50% narrower than HSE06's, which may itself be too wide."], "structure": {"cell": {"a": 3.048, "c": 12.755}, "sites": [["Pd", "3a", 0, 0, 0], ["O", "6c", 0, 0, 0.2573]], "relaxed_in": "r²SCAN+rVV10", "before_relaxation": {"source": "a calculated one from the Open Quantum Materials Database", "space_group": "C2/m", "cell": {"a": 5.327, "b": 3.081, "c": 4.63, "beta": 111.05}, "sites": [["Pd", "2a", 0, 0, 0], ["O", "4i", 0.2621, 0, 0.7715]]}}, "values": {"formation_energy_eV_per_atom": -0.471, "energy_above_hull_meV_per_atom": 34, "cohesive_energy_eV_per_atom": 3.85, "band_gap_eV": 1.33, "gap_is_direct": false, "least_direct_gap_eV": 1.74, "density_g_per_cm3": 6.72, "volume_Å3_per_atom": 11.4, "magnetic_order": "none", "dimensions_of_bonding": 2, "is_polar": false, "nearest_neighbours_Å": {"Pd–O": 2.01}, "neighbours": {"Pd": "6 O at 2.01 Å [PdO₆ octahedron, angles 81 to 99°]", "O": "3 Pd at 2.01 Å"}, "shortest_distances_of_other_pairs_Å": {"Pd–Pd": 3.05}, "lowest_mixture_of_other_formulas": [{"formula": "Pd2O3", "space_group": "Cmmm", "share_of_atoms": 0.833, "formation_energy_eV_per_atom": -0.553, "structure_is_from": "OQMD"}, {"formula": "O2", "space_group": "C2/m", "share_of_atoms": 0.167, "formation_energy_eV_per_atom": -0.068, "structure_is_from": "the Materials Project"}], "energy_above_that_mixture_meV_per_atom": 1}, "measured": ["Measured on PdO2 (rutile, P42/mnm): density 7.44 g/cm³ (powder, pycnometric)."], "notes_on_the_results": {"notes": ["DFT reaches this structure both by itself and after a learned potential has taken the relaxation's first steps. No distortion of lower symmetry was looked for, except any that an order of spins or orbitals brings, so the crystal may be unstable against one.", "The crystal's relaxation began in space group C2/m with 3 atoms in the primitive cell, and ended within 0.03 Å of the higher symmetry of space group R-3m.", "Through its 6 O, Pd shares edges with 6 Pd.", "The strongest bonds, judged by their lengths, form layers, and the shortest contact between those is O–O at 2.91 Å.", "The crystal lies 34 meV per atom above another structure of this formula, one built by analogy with a form of PtO₂, in space group Pnnm. That structure has a formation energy of −0.506 eV per atom and 10.3 Å³ per atom, and is listed with 6 atoms in its primitive cell. On its own mesh of k-points, that structure's gap is 0.5 eV in r²SCAN+rVV10 (a full calculation, which looks between those k-points, may find it up to 1 eV narrower, or closed).", "No moments survive from a start with parallel spins.", "The band gap is indirect, from a point near k = (0.12, 0, 0.93) to a point near k = (0.31, 0, 0.97). The least direct gap lies at a point near k = (0.26, 0, 0.94). Here k is in the reciprocal axes of the conventional cell."]}, "run_times": {"relaxation_and_ground_state": ["The learned potential PET-MAD, first guess at the structure, which DFT may not use (3 atoms): 15 s on 4 vCPUs (AMD EPYC).", "r²SCAN+rVV10 single point, 2 runs (3 atoms, 256 k-points, spin-polarised): 7 s each on 4 vCPUs (AMD EPYC).", "r²SCAN+rVV10 relaxation, 3 runs (3 atoms): from 8 s (196 k-points, 6 steps) to 12 s (256 k-points, 10 steps) on 4 vCPUs (AMD EPYC), summing to 29 s.", "r²SCAN+rVV10 relaxation (3 atoms, 1,152 k-points, 3 steps): 6 s on 16 vCPUs (AMD EPYC).", "r²SCAN+rVV10 single point with band energies, 3 runs (3 atoms, 256 k-points): from 5 s (bands at 54 k-points) to 6 s (bands at 41 k-points) on 4 vCPUs (AMD EPYC), summing to 17 s.", "Together these used 6.6 vCPU-minutes."]}}